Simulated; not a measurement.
{"formula": "CaYSe2F", "space_group": "P4/nmm", "property": "relaxed structure and formation energy", "method": {"name": "r²SCAN", "program": "dft", "known_error": "On compounds other than oxides and halides in our tests, it missed measured formation enthalpies by 0.06 eV per atom and volumes by 1.6% on average. Its competing phases and elements may have used any of our builds. Put on one zero, their energies agreed within 0.13 meV per atom in nine of ten, but about one magnetic run in fifty ended in another state."}, "notes": ["A learned potential took the relaxation's first steps, and DFT finished it. No distortion of lower symmetry was looked for, except any that an order of spins or orbitals brings, so the crystal may be unstable against one.", "The hull is built from a list of measured and predicted phases of these elements, in the same method. Most of those were relaxed by a learned potential and then loosely by DFT, which in a few left the potential's cell as it was.", "In our tests the cohesive energies of 22 transition metals missed by 0.4 eV per atom on average, and a compound carries its elements' errors in proportion.", "A label such as Se1 counts that element's sites, in the structure's order.", "Our list of phases has no other structure of this formula, so none was compared."], "caution": "Some of these results are doubtful; see the notes after them.", "values": {"formation_energy_eV_per_atom": -2.751, "energy_above_hull_meV_per_atom": 108, "cohesive_energy_eV_per_atom": 5.18, "band_gap_eV": 0.14, "gap_is_direct": false, "least_direct_gap_eV": 0.27, "density_g_per_cm3": 4.46, "volume_Å3_per_atom": 22.78, "magnetic_order": "none", "dimensions_of_bonding": 3, "is_polar": false, "nearest_neighbours_Å": {"Ca–F": 2.37, "Y–Se": 2.6}, "neighbours": {"Ca": "4 F at 2.37 Å and 4 Se at 3.16 Å", "Y": "6 Se (1 at 2.60, 4 at 2.88 and 1 at 3.13 Å) [YSe₆ octahedron, uneven bonds, angles 79 to 101°]", "Se1": "5 Y (4 at 2.88 and 1 at 3.13 Å)", "Se2": "1 Y at 2.60 Å and 4 Ca at 3.16 Å", "F": "4 Ca at 2.37 Å"}, "shortest_distances_of_other_pairs_Å": {"Ca–Ca": 3.79}, "lowest_mixture_of_other_formulas": [{"formula": "CaSe", "space_group": "Fm-3m", "share_of_atoms": 0.4, "formation_energy_eV_per_atom": -2.324, "structure_is_from": "the Materials Project"}, {"formula": "Y2Se3", "space_group": "Fddd", "share_of_atoms": 0.333, "formation_energy_eV_per_atom": -2.198, "structure_is_from": "the Materials Project"}, {"formula": "YF3", "space_group": "Pnma", "share_of_atoms": 0.267, "formation_energy_eV_per_atom": -4.486, "structure_is_from": "the Materials Project"}], "energy_above_that_mixture_meV_per_atom": 108}, "structure": {"origin_choice": 2, "cell": {"a": 4.003, "c": 14.216}, "sites": [["Ca", "2c", 0.25, 0.25, 0.0887], ["Y", "2c", 0.25, 0.25, 0.6292], ["Se", "2c", 0.25, 0.25, 0.4093], ["Se", "2c", 0.25, 0.25, 0.8124], ["F", "2a", 0.75, 0.25, 0]], "relaxed_in": "r²SCAN", "before_relaxation": {"source": "a calculated one from the Alexandria database", "space_group": "P4/nmm", "origin_choice": 2, "cell": {"a": 4.019, "c": 14.383}, "sites": [["Ca", "2c", 0.25, 0.25, 0.09], ["Y", "2c", 0.25, 0.25, 0.6279], ["Se", "2c", 0.25, 0.25, 0.4102], ["Se", "2c", 0.25, 0.25, 0.8106], ["F", "2a", 0.75, 0.25, 0]]}}, "notes_on_the_results": {"notes": ["With a gap as narrow as this crystal's, r²SCAN can put the wrong valley lowest, as it does in Ge.", "Through its 4 Se and 4 F, Ca shares faces with 4 Ca, edges with 4 Ca, and corners with 4 Ca and 4 Y. Through its 6 Se, Y shares edges with 8 Y, and corners with 4 Ca and 4 Y (Y–Se–Y 158°).", "The formation energy is relative to fcc Ca, hcp Y (ferromagnetic in r²SCAN, unlike the real metal; the moments lower that metal by about 40 meV per Y atom), trigonal Se and F₂ molecules.", "No moments survive from a start with parallel spins.", "The band gap is indirect, from R to Γ. The least direct gap lies at Γ.", "In r²SCAN, a gap as narrow as this crystal's is often half the real one, or less."]}, "run_times": {"relaxation_and_ground_state": ["The learned potential PET-MAD, first guess at the structure, which DFT may not use (10 atoms): 10 s on 4 vCPUs (Intel Xeon).", "r²SCAN single point, 5 runs (10 atoms): from 9 s (50 k-points, spin-polarised, light settings) to 16 s (243 k-points) on 4 vCPUs (AMD EPYC), summing to 62 s.", "r²SCAN relaxation (10 atoms, 100 k-points, 5 steps): 17 s on 4 vCPUs (AMD EPYC).", "r²SCAN single point with band energies, 3 runs (10 atoms, 128 k-points): from 12 s (bands at 3 k-points) to 28 s (bands at 80 k-points) on 4 vCPUs (AMD EPYC), summing to 58 s.", "Together these used 9.8 vCPU-minutes."]}}